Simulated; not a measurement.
{"formula": "RbAgBaI4", "space_group": "P2_1/m", "property": "Bader charges", "method": {"name": "r²SCAN+rVV10, with Bader's analysis of the density", "program": "our DFT code", "known_error": "In our tests on over 100 crystals, our DFT code's and VASP's mean charges of an element differed by 0.01 e in the median, and by about 0.3 e at most, in perchlorates, where our DFT code's match a calculation with all the electrons."}, "notes": ["A Bader charge is not an oxidation state: in a salt it's usually smaller, and in an alloy it also counts how the atoms share the space.", "Our own script averages the atoms' charges, and gives any maximum of the density on a bond between two like atoms of a non-metal or metalloid to those atoms.", "The values leave out spin–orbit coupling.", "The remaining notes are on the crystal's structure and ground state.", "r²SCAN+rVV10 puts Cu's and Ag's filled d levels too high, so such a compound's gap is typically 1 to 2 eV too narrow, and can close.", "With spin–orbit coupling a gap in r²SCAN+rVV10 is usually too narrow, so it needn't be nearer the real one than the gap without."], "values": {"mean_charges_e": {"Rb": 0.84, "Ag": 0.26, "Ba": 1.52, "I": -0.66}, "mean_basin_volumes_Å3": {"Rb": 30.7, "Ag": 23.9, "Ba": 29.4, "I": 52.0}}, "structure": {"cell": {"a": 7.75, "b": 8.019, "c": 9.928, "beta": 108.87}, "sites": [["Rb", "2e", 0.2204, 0.25, 0.0522], ["Ag", "2e", 0.7613, 0.25, 0.6856], ["Ba", "2e", 0.2391, 0.25, 0.5607], ["I", "2e", 0.5646, 0.25, 0.3943], ["I", "2e", 0.5832, 0.25, 0.8866], ["I", "4f", 0.0221, 0.512, 0.7343]], "relaxed_in": "r²SCAN+rVV10", "starting_structure": "a calculated one from the Alexandria database"}, "ground_state": {"method": "r²SCAN+rVV10", "program": "our DFT code", "energy_above_hull_meV_per_atom": 28, "magnetic_order": "none"}, "run_times": {"this_property": ["Our DFT code, r²SCAN+rVV10 single point with Bader charges (14 atoms, 72 k-points): 22 s on 16 vCPUs (Intel Xeon)."]}}